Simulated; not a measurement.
{"formula": "In8Ga3Sn4", "space_group": "P-4m2", "property": "optical response and colour of a metal", "method": {"name": "r²SCAN", "program": "dft", "known_error": "In our tests on 21 metals, its reflectance near 633 nm missed the measured one by 4 percentage points in the median, but by 19 to 28 in copper, TiN and AuAl₂, and in an earlier test by 38 in VN."}, "notes": ["The spectrum is that of independent particles, without local fields or spin–orbit coupling. The free electrons' damping isn't calculated, but taken as 0.1 eV. The transitions between bands are smeared by 0.1 eV, and their lifetimes, which would smooth peaks and dips, are left out.", "A reflectance is a flat surface's at normal incidence, and the colour is that of its mirror reflection in daylight. They and ε are means over polarisations. The film is free-standing and has that mean ε, and the sunlight is AM1.5G. The sphere is far smaller than the wavelength, and a value for a range is a mean over photon energy.", "The lowest plasmon is taken as the first energy at which ε₁ rises through zero with an ε₂ under 2, or under 5 if that zero is sharp. The strongest peak of energy loss can lie far higher. Over 8 eV ε₁ often grazes zero, so the plasmon can be many eV wide, and another zero could have counted. Its energy hasn't been tested against measurement.", "The remaining notes are on the crystal's structure and ground state.", "r²SCAN puts grey tin, the reference for Sn, about 0.1 eV per atom too far below white tin, the metal (against the real difference in Mehl et al., arXiv:2010.07168). So a metal's formation energy can be about 0.1 eV too high for each Sn atom, as our fit to measured intermetallics also finds, with a wide scatter. That changes its energy above the hull only where elemental Sn is a competing phase."], "caution": "The crystal's structure or ground state is in some doubt; see the notes after the results.", "structure": {"cell": {"a": 4.675, "c": 17.518}, "sites": [["In", "2e", 0, 0, 0.2639], ["In", "2f", 0.5, 0.5, 0.2514], ["In", "2g", 0, 0.5, 0.121], ["In", "2g", 0, 0.5, 0.6034], ["Ga", "1a", 0, 0, 0], ["Ga", "1b", 0.5, 0.5, 0], ["Ga", "1c", 0.5, 0.5, 0.5], ["Sn", "2g", 0, 0.5, 0.3965], ["Sn", "2g", 0, 0.5, 0.893]], "relaxed_in": "r²SCAN", "starting_structure": "a calculated one from the Alexandria database"}, "values": {"unscreened_plasma_energy_of_free_electrons_eV": 5.8, "least_unscreened_plasma_energy_over_polarisations_eV": 5.65, "polarisation_of_plasmon_and_onset": "none, as they are those of the mean ε", "lowest_plasmon_eV": 12.0, "interband_onset_eV": null, "reflectance_percent": {"450 nm": 88, "550 nm": 87, "633 nm": 87, "650 nm": 87}, "permittivity_at_633_nm": {"ε1": -41, "ε2": 21}, "interband_ε2": {"0.5 eV": 311, "0.75 eV": 162, "1 eV": 90, "1.25 eV": 55, "1.5 eV": 37, "2 eV": 20, "3 eV": 6.3, "5 eV": 1.5}, "plasmonic_quality_−ε1/ε2_at_633_nm": 1.9, "colour_CIELAB": {"L*": 95, "a*": 0, "b*": 0, "C*": 0}, "sunlight_absorbed_by_an_opaque_piece_percent": 12, "daylight_through_a_10_nm_film_percent": 12, "width_of_hyperbolic_range_eV": 0.0, "absorption_of_a_small_sphere_in_water_um2_per_um3": {"400 to 700 nm": 4.2, "700 to 1350 nm": 1.0}, "mean_interband_ε2_from_800_to_2500_nm": 113}, "ground_state": {"method": "r²SCAN", "program": "dft", "energy_above_hull_meV_per_atom": 98, "magnetic_order": "none"}, "notes_on_the_results": {"notes": ["The free electrons' plasma energy is 5.80 eV (5.9 across c and 5.7 along c). With the transitions between bands, the lowest plasmon lies at 12.00 eV, where the mean ε₁ rises through zero and ε₂, with the free electrons' part, is 0.11.", "The mean ε₂ of the transitions between bands is already over 1 at 0.3 eV, the lowest energy that is looked at, so no onset is given. A clear window, in which it stays under 1 just above the plasmon, is looked for only where the plasmon lies under 5 eV.", "At 633 nm, depending on the polarisation, it reflects 88% across c and 86% along c, a contrast of 2 points.", "The absorption of a small sphere of it in water has no strong, clear peak between 0.5 and 5 eV, but rises to 63 μm² per μm³ by 5 eV. The sphere's plasmon needs ε₁ near −3.5 and a small ε₂.", "The remaining notes are on the crystal's structure and ground state.", "Started from a learned potential's guess instead, DFT relaxes the crystal into another form, with space group P-4m2 and 25.88 Å³ per atom, which is 4 meV per atom lower."]}, "run_times": {"this_property": ["r²SCAN single point with independent-particle optics (15 atoms, 243 k-points, 208 bands, k·p interpolation between the k-points): 5.0 min on 4 vCPUs (AMD EPYC)."]}}